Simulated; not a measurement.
{"formula": "SrAcAl3O7", "space_group": "Cmm2", "property": "vacancy", "of": {"defect": "O vacancy", "site": ["O", "2a", 0, 0, 0.6581], "charge": 0}, "method": {"name": "r²SCAN supercell, relaxed in a fixed cell", "program": "dft", "known_error": "In 25 pure metals the vacancy's energy was 0.3 eV from the measured one on average and up to 1.1 eV off, and O's in twelve oxides 0.8 eV and up to 1.9; no alloy or metallic compound was checked, and of magnetic compounds only two oxides, whose O vacancies were 0.3 and 0.9 eV too high."}, "notes": ["It is in a supercell of 96 atoms that repeats every 11.1 Å.", "In the compound the chemical potential of O is at most its element's, and wherever it is lower, the vacancy costs less by as much.", "Only the neutral defect was calculated, though in a crystal with a gap a charged one may cost less.", "An element's sites are numbered in the order in which the structure lists them.", "The values leave out spin–orbit coupling.", "The remaining notes are on the crystal's structure and ground state.", "The gap in r²SCAN is typically 20 to 30% too narrow, by our tests."], "values": {"formation_energy_with_its_atom_put_in_its_element_eV": 6.41, "the_same_with_no_atom_moved_eV": 6.87, "element_as": "O₂ molecules", "change_of_net_moment_muB": 0.0}, "structure": {"cell": {"a": 11.136, "b": 11.365, "c": 5.302}, "sites": [["Sr", "4d", 0.16, 0, 0], ["Al", "4c", 0.25, 0.25, 0.4847], ["Al", "4d", 0.355, 0, 0.4529], ["Al", "4e", 0, 0.1395, 0.525], ["Ac", "4e", 0, 0.3347, 0.9828], ["O", "2a", 0, 0, 0.6581], ["O", "2b", 0, 0.5, 0.3207], ["O", "4d", 0.3615, 0, 0.7803], ["O", "4e", 0, 0.1424, 0.1988], ["O", "8f", 0.1243, 0.2109, 0.6704], ["O", "8f", 0.2077, 0.3743, 0.3038]], "relaxed_in": "r²SCAN", "starting_structure": "a guess, made by putting other elements into another crystal's structure, and relaxing or resizing it with learned potentials"}, "ground_state": {"method": "r²SCAN", "program": "dft", "energy_above_hull_meV_per_atom": 0, "magnetic_order": "none"}, "notes_on_the_results": {"notes": ["Of the sites that DFT relaxed, the cheapest is O1.", "Relaxing moves the nearest atoms: 2 Al by 0.19 Å inwards. The only distance that shortens by 0.4 Å or more, to under 3.6 Å, is Al–Al, from 3.17 to 2.75 Å.", "The crystal's gap in r²SCAN is 4.81 eV, and the vacancy leaves 2.0 electrons in it, about 1.7 eV above the valence band.", "A learned potential (PET-OMat) gave DFT its first guesses, and found no other low minimum by pushing the atoms around this vacancy. Also relaxed: O4, 0.04 eV higher (its largest move is Al's 0.12 Å and its highest filled level lies about 2.7 eV above the valence band); O3, 0.05 eV higher (its largest move is Al's 0.11 Å and its highest filled level lies about 2.6 eV above the valence band); O2, 0.15 eV higher (its largest move is Al's 0.22 Å, its shortest new contact is Al–Al at 2.79 Å and its highest filled level lies about 1.8 eV above the valence band); O6, 0.29 eV higher; O5, 0.29 eV higher."]}, "run_times": {"this_property": ["The learned potential PET-OMat, relaxations of a supercell with a vacancy (95 atoms, 6 defect positions): 1.8 min on 16 vCPUs (AMD EPYC).", "r²SCAN relaxation in a fixed cell, 7 runs (9 k-points): from 4.8 min (95 atoms, 5 steps) to 9.0 min (95 atoms, 9 steps) on 16 vCPUs (Intel Xeon), summing to 52 min.", "r²SCAN single point, 21 runs (95 atoms): from 61 s (9 k-points) to 6.9 min (9 k-points, spin-polarised) on 16 vCPUs, summing to 70 min.", "r²SCAN single point, 2 runs (24 atoms): 51 s (36 k-points) and 67 s (64 k-points) on 4 vCPUs (Intel Xeon).", "Together these used 33 vCPU-hours.", "Its runs, timed or not, include those on the perfect crystal, but not any shared ones behind its element's energy."]}}